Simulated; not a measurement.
{"step": "SiBrI* → SiI* + Br*", "face": "hexagonal MoSi₂(10-11)", "about": "Part of a network of reactions for the thermal atomic layer deposition of MoSi2 on itself. The slab was cut from the crystal at rev-vdW-DF2's lattice (a = 4.612, c = 6.600 Å), and is 6.8 Å thick, with its lowest 45% of atoms held and Si outermost. In rev-vdW-DF2 it had the lowest surface energy, by only 0.7%, of 24 endings of 6 low-index faces that aren't polar, each in its smallest cell, at chemical potentials midway between those of the film's equilibria with its two neighbouring solids. In rev-vdW-DF2's tests of this slab with Cl, CO and an adatom, a finer k-mesh than the energies' moved an energy of adsorption by up to 0.02 eV (1.5%), a wider cell (where the site was the same) by 0.02 eV (1.3%), and more held layers by 0.03 eV (2.0%), where the percentages are of those energies' mean size. The solid MoSi2 of a cycle's reactions is the usual form, against which this one's static energy is +0.028 eV an atom in rev-vdW-DF2. The film is taken to be this form of the crystal, though it may grow in another, or be amorphous.", "method": "Plane-wave PAW DFT in our DFT code. rev-vdW-DF2 made the structures and vibrations, from starts that learned potentials proposed, and r²SCAN+rVV10, optB88-vdW and RPBE are single points on those structures. optB88-vdW is close kin to rev-vdW-DF2, so their agreement shows little, and RPBE has no dispersion, so it binds large fragments too weakly. A star marks what is adsorbed. Each fragment is alone in its cell on a clean face, where a film that grows is crowded and rough. Energies are electronic, with no zero-point energy unless they say so. The slab is Mo18Si42, with its lowest 27 atoms held, in a cell of 1.07 nm² by 22.5 Å, with a dipole correction. Its k-mesh is 2×2 shifted for structures and 3×3 for energies, which are extrapolated from a Gaussian smearing of 0.2 eV. Each energy had a search for lower electronic states. rev-vdW-DF2's also tested for a magnet, and the other methods have spin only where it found one. Wavenumbers are with the slab held still, so by the reduced mass the stretch of a bond to one of its atoms is too low, by up to about half where that atom is much the lighter. Reactants and products are each at their lowest found, and apart, from runs that aren't among those timed here. Atoms count as bonded within 1.22 times the sum of their covalent radii plus 0.1 Å, and hollows of different stacking aren't told apart.", "search": "The learned potential PET-MAD began 18 scans and 40 guesses with the bonds half made, and refined the lowest, which it also tried at 24 other places. Another learned potential climbed from 32 copies of the lowest tops. DFT tried 2 of the lowest paths, and a lower one may exist. Moves between sites and conformers are taken to be faster than the step. One calculator jumped between all these structures, which is the likely cause of any warning on its trajectory's energy.", "known_errors": ["Against 15 barriers of small molecules on Ru, Rh, Ir and NiAl, derived from measurements (three are those of functionals that match molecular beams, one of them RPBE), the mean absolute error was 0.41 eV (46% of the mean size) in rev-vdW-DF2, 0.50 (55%) in r²SCAN+rVV10, 0.35 (39%) in optB88-vdW and 0.16 (18%) in RPBE. On average rev-vdW-DF2 put the 7 from the gas 0.56 eV (77%) too low, the 5 splittings on the surface 0.29 eV (31%) too low and the 3 recombinations 0.28 eV (22%) too high. In rev-vdW-DF2, 29 differences between them of over 0.2 eV (0.87 on average) were 58% off, and 86% had the right sign. So rev-vdW-DF2 missed our pass mark (0.2 eV and 25%, with differences under 50% off and 85% right in sign). RPBE met it. Trends between faces are barely tested. No measured case had a halogen, a precursor or a large ligand, or was on Mo or a silicide.", "A random 162 steps were searched again on PET-MAD alone, about three times as hard and from another seed. In rev-vdW-DF2 its top was over 0.1 eV lower (about 14% of a typical barrier) in 24, and that much higher in 11. Only 10 of the lower ones were converged saddles that lead to the products, and those were at most 0.5 eV lower.", "As a test of the program alone, VASP made r²SCAN+rVV10 single points on the same structures for 1099 steps of smaller fragments without spin. Its barriers differed from our DFT code's by a mean 0.004 eV (0.6% of their mean size), and by at most 0.03."], "outcome": "The top is a saddle that was converged on DFT's forces, with a negative curvature along its mode. DFT relaxations from its two sides gave the structures before and after it. Those could stop at 0.05 eV/Å, so either may be a shelf and no true minimum.", "top_above_the_reactants_eV": {"rev-vdW-DF2": 0.17, "r²SCAN+rVV10": 0.26, "optB88-vdW": 0.28, "RPBE": 0.15, "range": "0.13 eV, 60% of their mean size (0.11 eV without RPBE)"}, "reaction_energy_eV": {"rev-vdW-DF2": -0.51, "r²SCAN+rVV10": -0.61, "optB88-vdW": -0.42, "RPBE": -0.51, "range": "0.19 eV, 37% of their mean size (0.19 eV without RPBE)", "signs": "agree"}, "rates": {"about": "By transition-state theory, at kT/h over the highest in free energy of the top and the two sides, with no tunnelling, diffusion or count of equivalent paths. Where two fragments meet, a constant is per site, and is to be multiplied by both coverages. The adsorbate's atoms vibrate harmonically on a rigid slab, with imaginary modes and those under 50 cm⁻¹ raised to that, which understates the entropy of what is loosely bound.", "°C": [200, 300, 400], "forward": {"rev-vdW-DF2_zero_point_change_to_the_top_eV": -0.01, "rev-vdW-DF2_prefactor_over_the_top_at_300_°C_per_s": "1.5e+12", "log10_rate_constant_per_s": {"rev-vdW-DF2": [10.5, 10.8, 11.0], "r²SCAN+rVV10": [9.5, 9.9, 10.3], "optB88-vdW": [9.3, 9.8, 10.2], "RPBE": [10.7, 11.0, 11.2], "range": [1.4, 1.2, 1.0], "range_without_RPBE": [1.2, 1.0, 0.8]}}, "backward": {"rev-vdW-DF2_zero_point_change_to_the_top_eV": -0.01, "rev-vdW-DF2_prefactor_over_the_top_at_300_°C_per_s": "2.7e+12", "log10_rate_constant_per_s": {"rev-vdW-DF2": [5.3, 6.6, 7.5], "r²SCAN+rVV10": [3.2, 4.8, 5.9], "optB88-vdW": [5.1, 6.4, 7.3], "RPBE": [5.5, 6.7, 7.5], "range": [2.3, 1.9, 1.6], "range_without_RPBE": [2.1, 1.8, 1.6]}}}, "in_rev-vdW-DF2": {"apart": {"SiBrI*": "Si to 1 Mo and 1 Si; I to 1 Si", "Br*": "Br to 1 Mo and 1 Si", "SiI*": "Si to 2 Mo and 3 Si"}, "along_the_path": {"before": {"eV_against_the_top_on_the_structures_mesh": -0.03, "parting_Br1–Si2_Å": 2.34, "bonded": "Si to 2 Mo and 3 Si; I to 1 Si"}, "top": {"eV_against_the_top_on_the_structures_mesh": 0.0, "parting_Br1–Si2_Å": 2.52, "bonded": "Br to 1 Si; Si to 2 Mo and 3 Si"}, "after": {"eV_against_the_top_on_the_structures_mesh": -0.26, "parting_Br1–Si2_Å": 3.74, "bonded": "Br to 1 Si; Si to 2 Mo and 3 Si"}}, "at_the_top": {"bonds_to_the_slab_Å": {"Br1–Si(s)": [2.62], "Si2–Mo(s)": [2.54, 2.55], "Si2–Si(s)": [2.66, 2.81, 2.88]}, "own_bonds_Å": {"Br1–Si2": 2.52, "Si2–I3": 2.58}, "bader_charge_e": -0.37, "bader_charges_e": {"Br1": -0.5, "Si2": 0.48, "I3": -0.35}, "work_function_eV": {"clean": 5.07, "with_it": 5.03}, "d_band_centre_of_the_bonded_atoms_when_clean_eV": -0.19, "largest_move_of_a_slab_atom_Å": 0.22, "wavenumbers_cm-1": "14i 36 63 74 92 118 215 239 342", "structure_Å": "Br1 0.00 0.00 2.03; Si2 -1.75 -1.08 0.57; I3 -2.59 -2.60 2.49; Si(s) 0.29 0.20 -0.56; Mo(s) -0.78 -2.10 -1.55; Mo(s) -2.20 0.72 -1.18; Si(s) -2.92 -3.44 -0.61; Si(s) -4.46 -0.65 0.00"}}, "notes_on_the_results": {"doubts": ["SiBrI* moves an atom of the slab by 0.87 Å, so it doesn't simply lie on the face as that was cut.", "Br* moves an atom of the slab by 0.8 Å, so it doesn't simply lie on the face as that was cut."]}, "run_times": ["a search for a fragment's poses with the learned potential PET-MAD (63 atoms): 445 s on 16 vCPUs (Intel Xeon).", "a search for a step's saddles with the learned potential PET-MAD (63 atoms): 968 s on 16 vCPUs (Intel Xeon).", "rev-vdW-DF2 search for a saddle and its ends in our DFT code, with the learned potential PET-MAD choosing the steps (63 atoms): 232 s on 16 vCPUs (AMD EPYC).", "rev-vdW-DF2 relaxation of a slab in our DFT code (60 atoms): 35 s on 16 vCPUs (Intel Xeon).", "rev-vdW-DF2 single point on a slab in our DFT code, with a search for lower electronic states, 3 runs (60 to 63 atoms): 17 to 202 s each on 16 vCPUs (AMD EPYC, Intel Xeon).", "r²SCAN+rVV10 single point on a slab in our DFT code, with a search for lower electronic states, 2 runs (60 to 63 atoms): 61 to 148 s each on 16 vCPUs (AMD EPYC, Intel Xeon).", "optB88-vdW single point on a slab in our DFT code, with a search for lower electronic states, 2 runs (60 to 63 atoms): 35 to 101 s each on 16 vCPUs (Intel Xeon).", "RPBE single point on a slab in our DFT code, with a search for lower electronic states, 2 runs (60 to 63 atoms): 21 to 34 s each on 16 vCPUs (AMD EPYC, Intel Xeon).", "searches for saddles and their ends with a learned potential, and not DFT (63 atoms): 18 s on one shared H100.", "rev-vdW-DF2 force constants of an adsorbate by finite differences in our DFT code (63 atoms): 142 s on 16 vCPUs (Intel Xeon)."]}